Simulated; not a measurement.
{"property": "XPS core-level shifts at a defect", "host": "silicon", "formula": "Si", "space_group": "Fd-3m", "defect": "an interstitial C next to an interstitial H", "symbol": "C_i–H_i(+1)", "charge": 1, "series": ["Core-level shifts of C in silicon"], "method": "Every value is calculated by DFT, and not measured, in the plane-wave PAW program VASP 6.6.1. The cell has 216 sites, on a lattice from r²SCAN in our DFT code, with one mean-value k-point, a cutoff of 410 eV and the PAW files C, H and Si_GW. The start is the lowest state of this charge in an earlier search of many sites, shapes and spins, in r²SCAN and HSE06. Its relaxation is in the meta-GGA r²SCAN, as a closed shell. That state's bonds, charges and core levels are used to choose at most three atoms, within 5.5 Å of the defect. On that structure, r²SCAN, the screened hybrid HSE06 and the GGA PBEsol give each one's binding energy as the difference of two total energies (ΔSCF), without and with a whole core hole. Its electron leaves the cell, the valence electrons relax, and the atoms and the other core electrons are held. The hole has no spin, and there is no spin–orbit coupling. Such an energy holds a constant of the PAW file, so only its shift is given, from a reference in the same supercell. Our own code aligns each cell with the perfect one by its far atoms' core levels, and takes out the potential of a charged defect's images, as Kumagai and Oba's point charges (Phys. Rev. B 89, 195205) in the crystal's calculated static permittivity. The warm-ups start from neutral atoms' density, which in a charged cell draws a harmless warning from VASP's mixer (BRMIX).", "definitions": "A positive shift is to a higher binding energy. It's that between two peaks of one sample, with one Fermi level, in the limit of few defects. A defect that moves the Fermi level also moves all the peaks together, which isn't counted. A charged defect's own potential is counted, with no screening by free carriers or by a nearby defect of the other sign. The initial-state part is from the Kohn–Sham core level in the ground state, and the screening part is the rest, which is negative where the electrons screen the hole better than at the reference. The final state is the one that an SCF with a closed shell reached, and there are no satellites, widths or intensities. Few atoms lie beside a dilute defect, so a shift doesn't show that its peak could be seen. A small v is a vacancy.", "lab_check": "This method missed its lab check, whose mark was a mean miss of 25%. On 36 shifts of a host's atom with one or two known bonds changed, r²SCAN's mean miss was 0.63 eV, or 56% of the measured shifts' mean size (59% in HSE06 and 52% in PBEsol). Of the 34 that were measured at 0.3 eV or more, it gave 33 the right sign and 1 almost no shift, but it gave the smaller shift of Si–H in silicon the wrong sign. All are lines of O, C, Si, Ge or As, so no metal's line was checked, and none was measured at a lone defect in a bulk crystal. They are of the same bond at a surface, at an interface or in a film, where its strain, screening and charge differ. Our shift was too large in 13 of the 14 where our defect was charged (mostly O–H), and too small in 15 of the 22 where it was neutral. On 6 shifts between two forms of a guest, mostly in heavily doped or implanted samples, r²SCAN's mean miss was 2.55 eV (89%), with every sign right. Most of that miss is from two shifts in SiO₂ between forms of opposite charge, which it made about 2.5 times too large.", "known_error": "In our tests in r²SCAN, a cell about twice as large moved 35 shifts at 16 charged defects by a mean 0.02 eV (1.5% of their mean size) and at most 0.08, and 12 shifts at 6 neutral ones by a mean 0.04 eV (6%) and at most 0.15, at a deep defect in silicon. A cutoff of 600 eV with harder PAW files for the light elements moved 20 shifts by a mean 0.01 eV (0.7%). Like atoms' core levels in the perfect cells differ by up to 0.04 eV, and mostly by under 0.01, so a shift of under 0.1 eV means little. Searching 61 defects again, with three times the random moves, found a lower state at 7 of their 183 stable charges (4%).", "notes": ["H has no core level.", "With one k-point, atoms that should be alike beside a deep defect in silicon can differ in their places and shifts, and the most shifted of them is the one given. ", "In our tests on a few gas molecules, the frozen core of this PAW file for Si made Si 2p shifts about 10% larger than all-electron ΔSCF's in PySCF with bonds to F or Cl, and about 20% with bonds to O."], "lines": [{"line": "C 1s", "atom": "C1", "which": "the defect's own C", "neighbours_in_r²SCAN": "1 H at 1.10 Å and 3 Si at 1.80 to 1.92 Å", "against": "the line of C_Si(0) in the same crystal", "shift_eV": {"r²SCAN": -0.46, "HSE06": -0.49, "PBEsol": -0.51}, "agreement_between_methods": "The three methods agree on the sign. They span 0.05 eV, or 10% of their mean size.", "parts_in_r²SCAN_eV": {"initial_state": -0.9, "screening": 0.44}, "alignment_and_images_included_in_r²SCAN_eV": 0.27, "reference_sites_in_r²SCAN": [{"neighbours": "4 Si at 2.01 to 2.02 Å"}]}, {"line": "Si 2p", "atom": "Si3", "which": "the Si whose bonds the defect changes most, or one of several such, which is on or near a site of its own, 1.8 Å from the nearest part of the defect", "neighbours_in_r²SCAN": "1 C at 1.80 Å and 2 Si at 2.28 Å", "against": "the line of Si in the perfect crystal", "no_value": {"r²SCAN": "With the core hole, the far atoms feel about half of the usual charge or less, by a rough test of ours. So unless a filled defect level is only polarised, the valence band may have given the defect much of an electron, leaving a hole spread over the cell, whose energy this cell can't give."}}], "structure_in_r²SCAN": {"shape": "One C lies between the sites, with 1 H at 1.10 Å and 3 Si at 1.80 to 1.92 Å. One H lies between the sites, with 1 C at 1.10 Å and 6 Si at 2.31 to 2.68 Å. Those two atoms are 1.10 Å apart.", "largest_force_eV_per_Å": 0.03, "triplet_above_the_closed_shell_at_this_structure_and_k_point_eV": 0.66, "nearest_and_most_shifted_atoms": {"columns": "atom, x, y and z (Å from the defect's middle), and initial-state shift (eV; C 1s and Si 2p) from its own site in the perfect crystal, or for one of the defect's own atoms from its reference", "rows": ["C1 -0.388 -0.388 0.026 -0.90", "H2 0.388 0.388 -0.026 –", "Si3 -0.610 -0.606 1.802 +1.12", "Si4 0.624 -1.918 -0.530 +0.71", "Si5 -1.918 0.625 -0.530 +0.71", "Si6 2.072 2.073 1.093 +0.43", "Si7 2.151 -0.639 -1.760 +0.19", "Si8 -0.640 2.153 -1.760 +0.19", "Si9 0.859 0.862 2.748 +0.34", "Si10 3.428 0.699 -0.283 +0.32", "Si11 0.698 3.430 -0.283 +0.32", "Si12 0.739 0.740 -3.062 +0.21", "Si13 -0.697 -3.412 -1.723 +0.17", "Si14 -3.413 -0.696 -1.723 +0.17", "Si15 -2.116 -2.114 2.609 +0.45", "Si16 1.949 -3.230 1.056 +0.48", "Si17 -3.230 1.950 1.058 +0.48", "Si18 -3.376 -3.375 1.056 +0.40"]}, "references": {"C_Si(0)": "One C lies on a 4-fold site of Si, with 4 Si at 2.01 to 2.02 Å."}, "primitive_cell_Å": ["0.0000 2.7221 -2.7221", "-2.7221 -2.7221 0.0000", "0.0000 2.7221 2.7221"], "supercell_matrix": [[-3, -6, -3], [-3, 0, 3], [-3, 0, -3]], "nearest_image_Å": 16.3}, "run_times": ["r²SCAN relaxation in VASP, with core levels and a triplet's single point (218 atoms): 2,121 s on 16 vCPUs (AMD EPYC).", "r²SCAN relaxation of the perfect cell in VASP, with core levels and Bader charges (216 atoms): 645 s on 16 vCPUs (AMD EPYC).", "r²SCAN relaxation in VASP, with core levels, a triplet's single point and Bader charges (216 atoms): 1,351 s on 16 vCPUs (AMD EPYC).", "r²SCAN single point in VASP, and its Bader charges in critic2 (216 atoms): 600 s on 16 vCPUs (AMD EPYC).", "r²SCAN single points without a core hole and with each, in VASP, from a semilocal warm-up, 3 runs (216 to 218 atoms): 972 to 3,502 s each on 16 vCPUs (AMD EPYC).", "HSE06 single point without a core hole, in VASP, from a semilocal warm-up, 3 runs (216 to 218 atoms): 1,347 to 1,399 s each on 16 vCPUs (AMD EPYC, Intel Xeon).", "HSE06 single point with a core hole, in VASP, from a semilocal warm-up, 3 runs (216 to 218 atoms): 1,426 to 3,104 s each on 16 vCPUs (AMD EPYC).", "PBEsol single points without a core hole and with each, in VASP, from a semilocal warm-up, 3 runs (216 to 218 atoms): 415 to 1,492 s each on 16 vCPUs (AMD EPYC).", "PBEsol single point without a core hole, in VASP, from a semilocal warm-up (216 atoms): 205 s on 16 vCPUs (AMD EPYC)."]}